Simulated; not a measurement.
{"formula": "RbBiCdTe3", "space_group": "P2_1/m", "property": "electric field gradients and quadrupole couplings", "method": {"name": "r²SCAN+rVV10", "program": "dft", "known_error": "In our tests on 74 crystals, 83 quadrupole couplings of various elements lay typically 10% from the measured ones, and within 25% four times in five, though small ones can be far off."}, "notes": ["The gradients are for atoms at rest. Vzz is the tensor's principal value of largest size. A coupling is the size of eQVzz/h, for the isotope's tabulated quadrupole moment Q (Stone, IAEA, INDC(NDS)-0833, 2021, and for Bi arXiv:2503.19488). A site's number counts its element's sites in the structure's order. The gradients are calculated with harder PAW data than usual, which can change the gradients at elements other than Bi by about a tenth.", "Spin–orbit coupling is left out, which can move the gradients at and beside Bi and Te. In our tests it moved some heavy elements' by next to nothing, and Bi's in Bi₂Se₃ by over half.", "The remaining notes are on the crystal's structure and ground state.", "Without spin–orbit coupling, the gap in r²SCAN+rVV10 of a compound of Pb, Bi or Po can be far wider than the real one, as it is in PbTe and Bi₂Te₃.", "With spin–orbit coupling a gap in r²SCAN+rVV10 is usually too narrow, so it needn't be nearer the real one than the gap without."], "caution": "The crystal's structure or ground state is in some doubt; see the notes after the results.", "values": {"sites": {"Rb": {"Vzz_1e21_V_per_m2": -0.44, "asymmetry": 0.77, "isotope": "87Rb", "quadrupole_coupling_size_MHz": 1.43, "highest_NQR_line_MHz": 0.78}, "Bi": {"Vzz_1e21_V_per_m2": -10.8, "asymmetry": 0.02, "Vzz_axis": "towards a neighbouring Te", "isotope": "209Bi", "quadrupole_coupling_size_MHz": 110, "highest_NQR_line_MHz": 18.3}, "Cd": {"Vzz_1e21_V_per_m2": -3.3, "asymmetry": 0.5}, "Te1": {"Vzz_1e21_V_per_m2": -8.05, "asymmetry": 0.04}, "Te2": {"Vzz_1e21_V_per_m2": 19.4, "asymmetry": 0.24}, "Te3": {"Vzz_1e21_V_per_m2": -9.27, "asymmetry": 0.26}}}, "structure": {"cell": {"a": 9.725, "b": 4.558, "c": 10.639, "beta": 106.72}, "sites": [["Rb", "2e", 0.2068, 0.25, 0.2517], ["Bi", "2e", 0.6712, 0.25, 0.1252], ["Cd", "2e", 0.0843, 0.25, 0.6127], ["Te", "2e", 0.1081, 0.25, 0.8826], ["Te", "2e", 0.5404, 0.25, 0.8371], ["Te", "2e", 0.7786, 0.25, 0.4631]], "relaxed_in": "r²SCAN+rVV10", "starting_structure": "a calculated one from the Alexandria database"}, "ground_state": {"method": "r²SCAN+rVV10", "program": "dft", "energy_above_hull_meV_per_atom": 5, "magnetic_order": "none"}, "notes_on_the_results": {"notes": ["By Löwdin's projections, Bi's p orbital along the axis of Vzz holds 0.86 electrons, and the two across it 0.84 each on average. These counts move charge from anions to cations, so they compare only between sites with like neighbours, and to about 0.03 electron. In our tests an imbalance of under 0.2 electron followed the gradient poorly.", "The remaining notes are on the crystal's structure and ground state.", "The crystal lies 5 meV per atom above another structure of this formula, one from OQMD in space group Cmcm."]}, "run_times": {"this_property": ["r²SCAN+rVV10 single point with electric field gradients (12 atoms, 80 k-points, 800 eV cutoff): 54 s on 16 vCPUs (Intel Xeon).", "r²SCAN+rVV10 single point (12 atoms, 80 k-points): 18 s on 16 vCPUs (Intel Xeon).", "Together these used 19 vCPU-minutes."]}}